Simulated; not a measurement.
{"step": "Ti(N(CH3)2)2Cl2* → Ti(CH3NCH2)(N(CH3)2)Cl2* + H*", "face": "Ti₅Si₃(0001)", "about": "Part of a network of reactions for the thermal atomic layer deposition of Ti5Si3 on itself. The slab was cut from the crystal at rev-vdW-DF2's lattice (a = 7.444, c = 5.105 Å), and is 7.7 Å thick, with its lowest 53% of atoms held and Si and Ti outermost. In rev-vdW-DF2 it had the lowest surface energy of 13 endings of 3 low-index faces that aren't polar, each in its smallest cell, at chemical potentials midway between those of the film's equilibria with its two neighbouring solids. It's a magnet in rev-vdW-DF2, with up to 0.3 μB on an atom, and the learned potentials that proposed its structures take no spin. In rev-vdW-DF2's tests of this slab with Cl, CO and an adatom, a finer k-mesh than the energies' moved an energy of adsorption by up to 0.005 eV (0.2%), and more held layers by 0.08 eV (3.8%), where the percentages are of those energies' mean size. The moments lie in the slab's held underside, and the calculated crystal has none. They vary by a few μB a cell with the method and the k-mesh, at little cost in energy. r²SCAN+rVV10 would make the clean slab a stronger magnet, and 10 meV an atom lower than without spin, but that state isn't used.", "method": "Plane-wave PAW DFT in our DFT code. rev-vdW-DF2 made the structures and vibrations, from starts that learned potentials proposed, and r²SCAN+rVV10, optB88-vdW and RPBE are single points on those structures. optB88-vdW is close kin to rev-vdW-DF2, so their agreement shows little, and RPBE has no dispersion, so it binds large fragments too weakly. A star marks what is adsorbed. Each fragment is alone in its cell on a clean face, where a film that grows is crowded and rough. Energies are electronic, with no zero-point energy unless they say so. The slab is Ti54Si36, with its lowest 48 atoms held, in a cell of 1.44 nm² by 27.5 Å, with a dipole correction. Its k-mesh is 2×2 shifted for structures and 3×3 shifted for energies, which are extrapolated from a Gaussian smearing of 0.2 eV. Each energy had a search for lower electronic states. rev-vdW-DF2's also tested for a magnet, and the other methods have spin only where it found one. Wavenumbers are with the slab held still, so by the reduced mass the stretch of a bond to one of its atoms is too low, by up to about half where that atom is much the lighter. Reactants and products are each at their lowest found, and apart, from runs that aren't among those timed here. For a metal complex that any cycle doses, a whole silane, H2, O2, O3 and N2O, that is only among the forms in which it lands from the gas. Free molecules and solids were relaxed in rev-vdW-DF2 too, in cells and meshes of their own, and each method has one cutoff for them and the slab. Atoms count as bonded within 1.22 times the sum of their covalent radii plus 0.1 Å, and hollows of different stacking aren't told apart.", "search": "The learned potential PET-MAD began 18 scans and 40 guesses with the bonds half made, and refined the lowest, which it also tried at 24 other places. Another learned potential climbed from 32 copies of the lowest tops. A second search began from a low pose of Ti(N(CH3)2)2Cl2* that DFT had relaxed, and DFT also tried pulling that apart. DFT tried 1 of the lowest paths, and a lower one may exist. Moves between sites and conformers are taken to be faster than the step. One calculator jumped between all these structures, which is the likely cause of any warning on its trajectory's energy.", "known_errors": ["Against 15 barriers of small molecules on Ru, Rh, Ir and NiAl, derived from measurements (three are those of functionals that match molecular beams, one of them RPBE), the mean absolute error was 0.41 eV (46% of the mean size) in rev-vdW-DF2, 0.50 (55%) in r²SCAN+rVV10, 0.35 (39%) in optB88-vdW and 0.16 (18%) in RPBE. On average rev-vdW-DF2 put the 7 from the gas 0.56 eV (77%) too low, the 5 splittings on the surface 0.29 eV (31%) too low and the 3 recombinations 0.28 eV (22%) too high. In rev-vdW-DF2, 29 differences between them of over 0.2 eV (0.87 on average) were 58% off, and 86% had the right sign. So rev-vdW-DF2 missed our pass mark (0.2 eV and 25%, with differences under 50% off and 85% right in sign). RPBE met it. Trends between faces are barely tested. No measured case had a halogen, a precursor or a large ligand, or was on Mo or a silicide.", "In all 26 whole reactions that were checked against tabulated enthalpies (of metal halides, carbonyls and RuO₄), all four methods put the way from the gaseous precursor to the film too far uphill, by a mean 1.6 to 1.9 eV a molecule (47% to 57% of the mean size). Their spread doesn't show this error, and how it's shared among the steps is unknown.", "A random 162 steps were searched again on PET-MAD alone, about three times as hard and from another seed. In rev-vdW-DF2 its top was over 0.1 eV lower (about 14% of a typical barrier) in 24, and that much higher in 11. Only 10 of the lower ones were converged saddles that lead to the products, and those were at most 0.5 eV lower.", "As a test of the program alone, VASP made r²SCAN+rVV10 single points on the same structures for 1099 steps of smaller fragments without spin. Its barriers differed from our DFT code's by a mean 0.004 eV (0.6% of their mean size), and by at most 0.03."], "outcome": "The top is a saddle that was converged on DFT's forces, with a negative curvature along its mode. DFT relaxations from its two sides gave the structures before and after it. Those could stop at 0.05 eV/Å, so either may be a shelf and no true minimum.", "top_above_the_reactants_eV": {"rev-vdW-DF2": 0.47, "r²SCAN+rVV10": 0.6, "optB88-vdW": 0.59, "RPBE": 0.71, "range": "0.24 eV, 41% of their mean size (0.13 eV without RPBE)"}, "top_above_the_free_molecule_eV": {"rev-vdW-DF2": -2.92, "r²SCAN+rVV10": -3.08, "optB88-vdW": -2.87, "RPBE": -0.48, "range": "2.60 eV, 111% of their mean size (0.21 eV without RPBE)", "signs": "agree"}, "reaction_energy_eV": {"rev-vdW-DF2": -1.22, "r²SCAN+rVV10": -1.22, "optB88-vdW": -1.1, "RPBE": -0.89, "range": "0.33 eV, 30% of their mean size (0.12 eV without RPBE)", "signs": "agree"}, "rates": {"about": "By transition-state theory, at kT/h over the highest in free energy of the top and the two sides, with no tunnelling, diffusion or count of equivalent paths. Where two fragments meet, a constant is per site, and is to be multiplied by both coverages. The adsorbate's atoms vibrate harmonically on a rigid slab, with imaginary modes and those under 50 cm⁻¹ raised to that, which understates the entropy of what is loosely bound.", "°C": [200, 300, 400], "forward": {"rev-vdW-DF2_zero_point_change_to_the_top_eV": -0.17, "rev-vdW-DF2_prefactor_over_the_top_at_300_°C_per_s": "5.3e+12", "log10_rate_constant_per_s": {"rev-vdW-DF2": [9.4, 10.0, 10.5], "r²SCAN+rVV10": [8.1, 8.9, 9.6], "optB88-vdW": [8.2, 9.0, 9.6], "RPBE": [6.9, 8.0, 8.7], "range": [2.5, 2.0, 1.8], "range_without_RPBE": [1.3, 1.1, 0.9]}}, "backward": {"rev-vdW-DF2_zero_point_change_to_the_top_eV": 0.0, "rev-vdW-DF2_prefactor_over_the_top_at_300_°C_per_s": "1.8e+13", "log10_rate_constant_per_s": {"rev-vdW-DF2": [-4.9, -1.7, 0.6], "r²SCAN+rVV10": [-6.2, -2.7, -0.3], "optB88-vdW": [-4.8, -1.6, 0.7], "RPBE": [-3.8, -0.8, 1.3], "range": [2.4, 1.9, 1.6], "range_without_RPBE": [1.4, 1.1, 1.0]}}, "from_the_gas": {"about": "Of an ideal gas that is trapped at every collision, and then either leaves or takes this step, on 15 sites a nm².", "collisions_per_site_and_s_at_10_Pa": [5600.0, 5100.0, 4700.0], "log10_chance_per_collision": {"rev-vdW-DF2": [0.0, 0.0, 0.0], "r²SCAN+rVV10": [0.0, 0.0, 0.0], "optB88-vdW": [0.0, 0.0, 0.0], "RPBE": [-2.3, -3.3, -3.9], "range": [2.3, 3.3, 3.9], "range_without_RPBE": [0.0, 0.0, 0.0]}}}, "in_rev-vdW-DF2": {"apart": {"Ti(N(CH3)2)2Cl2*": "Ti to 3 Ti; N to 1 Ti (×2); Cl to 1 Ti", "Ti(CH3NCH2)(N(CH3)2)Cl2*": "Ti to 2 Si and 3 Ti; C to 2 Ti; N to 1 Ti (×2); Cl to 1 Ti", "H*": "H to 3 Ti"}, "along_the_path": {"before": {"eV_against_the_top_on_the_structures_mesh": -0.14, "parting_C2–H5_Å": 1.16, "bonded": "Ti to 2 Si and 3 Ti; C to 1 Ti; H to 1 Ti; N to 1 Ti (×2); Cl to 1 Ti"}, "top": {"eV_against_the_top_on_the_structures_mesh": 0.0, "parting_C2–H5_Å": 1.48, "bonded": "Ti to 3 Si and 3 Ti; C to 1 Ti; H to 2 Ti; N to 1 Ti (×2); Cl to 1 Ti"}, "after": {"eV_against_the_top_on_the_structures_mesh": -0.46, "parting_C2–H5_Å": 2.31, "bonded": "Ti to 2 Si and 3 Ti; C to 1 Ti; H to 3 Ti; N to 1 Ti (×2); Cl to 1 Ti"}}, "at_the_top": {"bonds_to_the_slab_Å": {"Ti1–Si(s)": [2.86, 3.15, 3.16], "Ti1–Ti(s)": [3.07, 3.22, 3.23], "C2–Ti(s)": [2.41], "H5–Ti(s)": [1.94, 2.08], "N6–Ti(s)": [2.1], "N15–Ti(s)": [2.12], "Cl20–Ti(s)": [2.39]}, "own_bonds_Å": {"Ti1–N6": 2.15, "C2–N6": 1.41, "N6–C7": 1.49, "Ti1–N15": 2.13, "C11–N15": 1.49, "N15–C16": 1.49, "Ti1–Cl20": 2.51, "Ti1–Cl21": 2.34}, "bader_charge_e": -0.9, "bader_charges_e": {"Ti1": 1.69, "C2": 0.27, "N6": -1.17, "C7": 0.28, "C11": 0.26, "N15": -1.15, "C16": 0.27, "Cl20": -0.65, "Cl21": -0.58}, "work_function_eV": {"clean": 4.54, "with_it": 4.43}, "d_band_centre_of_the_bonded_atoms_when_clean_eV": 1.0, "moment_of_the_cell_μB": {"clean": 2.07, "with_it": 1.2}, "largest_move_of_a_slab_atom_Å": 0.26, "wavenumbers_cm-1": "820i 64 73 79 84 90 127 151 152 168 179 192 217 234 242 246 259 273 280 288 294 326 336 423 456 500 515 685 865 892 987 1030 1044 1051 1069 1082 1103 1111 1175 1182 1207 1285 1368 1383 1393 1410 1417 1419 1423 1429 1435 1437 2876 2907 2921 2948 2953 2965 2996 3002 3005 3017 3023", "structure_Å": "Ti1 0.00 0.00 1.83; C2 1.43 -2.83 2.11; H3 2.34 -2.23 2.29; H4 1.41 -3.74 2.72; H5 1.77 -3.53 0.86; N6 0.21 -2.13 2.04; C7 -0.86 -2.76 2.86; H8 -0.61 -2.66 3.92; H9 -1.81 -2.26 2.66; H10 -0.97 -3.83 2.58; C11 1.18 2.56 2.89; H12 1.88 3.40 2.73; H13 1.16 2.31 3.96; H14 0.17 2.89 2.60; N15 1.60 1.38 2.09; C16 2.81 0.82 2.76; H17 3.59 1.60 2.82; H18 2.56 0.48 3.77; H19 3.22 -0.01 2.17; Cl20 -2.25 0.98 2.35; Cl21 0.06 -0.12 4.17; Ti(s) -0.31 0.12 -1.22; Ti(s) 1.88 1.91 0.06; Ti(s) 0.28 -2.65 0.00; Si(s) 1.87 -0.66 -0.22; Si(s) -2.09 -1.35 -0.11; Si(s) -0.59 2.41 -0.13; Ti(s) 3.35 -2.74 -0.23; Ti(s) -2.86 1.06 0.04"}}, "doubts": ["Some of these results are doubtful; see the notes after them."], "notes_on_the_results": {"doubts": ["Ti(N(CH3)2)2Cl2* has no spin in r²SCAN+rVV10, which would make the slab a stronger magnet. Its energy includes rev-vdW-DF2's change with spin less the clean slab's, of 0.00 eV.", "Ti(CH3NCH2)(N(CH3)2)Cl2* has no spin in r²SCAN+rVV10, which would make the slab a stronger magnet. Its energy includes rev-vdW-DF2's change with spin less the clean slab's, of -0.04 eV.", "Ti(CH3NCH2)(N(CH3)2)Cl2* had the program's warning on its electronic state: changed order, unconfirmed state.", "H* has no spin in r²SCAN+rVV10, which would make the slab a stronger magnet. Its energy includes rev-vdW-DF2's change with spin less the clean slab's, of -0.03 eV.", "H* had the program's warning on its electronic state: changed order, unconfirmed state.", "The top has no spin in r²SCAN+rVV10, which would make the slab a stronger magnet. Its energy includes rev-vdW-DF2's change with spin less the clean slab's, of -0.04 eV.", "The top had the program's warning on its electronic state: changed order, unconfirmed state.", "On PET-MAD the molecule broke as it landed in 26 of 112 tries, so it probably also has a faster way to split than this one."]}, "run_times": ["a search for a fragment's poses with the learned potential PET-MAD (111 atoms): 1,988 s on 16 vCPUs (AMD EPYC).", "a search for a step's saddles with the learned potential PET-MAD, 2 runs (111 atoms): 1,253 to 1,304 s each on 16 vCPUs (AMD EPYC, Intel Xeon).", "rev-vdW-DF2 search for a saddle and its ends in our DFT code, with the learned potential PET-MAD choosing the steps, 3 runs (111 atoms): 1,494 to 7,279 s each on 16 vCPUs (AMD EPYC).", "rev-vdW-DF2 relaxation of a slab in our DFT code (90 atoms): 360 s on 16 vCPUs (AMD EPYC).", "rev-vdW-DF2 single point on a slab in our DFT code, with a search for lower electronic states, 4 runs (90 to 111 atoms): 82 to 3,225 s each on 16 vCPUs (AMD EPYC).", "r²SCAN+rVV10 single point on a slab in our DFT code, with a search for lower electronic states, 2 runs (90 to 111 atoms): 168 to 206 s each on 16 vCPUs (AMD EPYC).", "optB88-vdW single point on a slab in our DFT code, with a search for lower electronic states (90 atoms): 2,312 s on 16 vCPUs (Intel Xeon).", "RPBE single point on a slab in our DFT code, with a search for lower electronic states (90 atoms): 973 s on 16 vCPUs (AMD EPYC).", "searches for saddles and their ends with a learned potential, and not DFT (111 atoms): 26 s on one shared H100.", "rev-vdW-DF2 single point on a slab in our DFT code, with a search for lower electronic states (111 atoms): 968 s on 32 vCPUs (AMD EPYC).", "optB88-vdW single point on a slab in our DFT code, with a search for lower electronic states (111 atoms): 957 s on 32 vCPUs (Intel Xeon).", "RPBE single point on a slab in our DFT code, with a search for lower electronic states (111 atoms): 756 s on 32 vCPUs (AMD EPYC).", "rev-vdW-DF2 force constants of an adsorbate by finite differences in our DFT code, 4 runs (111 atoms): 1,383 to 4,209 s each on 16 vCPUs (AMD EPYC, Intel Xeon)."]}